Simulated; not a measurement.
{"formula": "Ag2MnSbS4", "space_group": "Pmn2_1", "property": "magnetic moments under pressure", "method": {"name": "r²SCAN, from cells of slightly less and more volume with the shape and atoms relaxed, at 0 K", "program": "dft", "known_error": "In our tests of r²SCAN on three strongly magnetic metals, the net moment's fall with pressure was within 12% of the measured one in two of them, but three times too small in YFe₂, and in 29 crystals whose d ln m/d ln V was 1 or more, another meta-GGA found no magnetic order in half, and typically differed by a factor of two in the rest."}, "notes": ["The values leave out spin–orbit coupling.", "The remaining notes are on the crystal's structure and ground state.", "r²SCAN can give a metal moments that are too large, or that the real one lacks, and can choose the wrong order."], "caution": "The crystal's structure or ground state is in some doubt; see the notes after the results.", "values": {"log_moment_slope_with_log_volume": 0.79, "hydrostatic_bulk_modulus_GPa": 42.0}, "structure": {"cell": {"a": 8.427, "b": 6.883, "c": 6.562}, "sites": [["Ag", "4b", 0.248, 0.1822, 0], ["Mn", "2a", 0, 0.3381, 0.4958], ["Sb", "2a", 0, 0.6991, 0.0091], ["S", "2a", 0, 0.3619, 0.1301], ["S", "2a", 0, 0.6568, 0.636], ["S", "4b", 0.2224, 0.1718, 0.614]], "relaxed_in": "r²SCAN", "starting_structure": "a calculated one from the Alexandria database"}, "ground_state": {"method": "r²SCAN", "program": "dft", "energy_above_hull_meV_per_atom": 83, "magnetic_order": "ferromagnetic"}, "notes_on_the_results": {"notes": ["With 0.5% less and more volume (steps of 0.005 in ln V), and the shape and atoms relaxed, in the same magnetic order, the pressure changes by +0.208 and −0.212 GPa, which is a bulk modulus of 42.0 GPa. Each 1% of volume changes a by −0.14%, b by 0.77% and c by 0.37%.", "The integral of the spin density's size, which is 0.65 μB per atom, changes by −0.41% when squeezed and by +0.38% when stretched, so d ln m/d ln V is 0.79. The net moment doesn't change.", "The usual steps of 2%, with a looser tolerance on the forces, were set aside, since their pressures changed unevenly. That may be the crystal's own response, in which case these results hold only for small changes of volume, or it may be numerical, as where a run ends in a higher electronic state.", "The three cells that give the values were all relaxed in the DFT code. The run times, inputs and messages also cover those of the larger steps.", "The remaining notes are on the crystal's structure and ground state.", "The ground state's bands, in r²SCAN, touch or overlap only slightly, and that functional can close a real gap."]}, "run_times": {"this_property": ["r²SCAN relaxation in a fixed cell, 8 runs (16 atoms, 240 k-points, spin-polarised): from 94 s (4 steps) to 2.8 min (7 steps) on 16 vCPUs (AMD EPYC), summing to 16 min.", "r²SCAN relaxation in a fixed cell, 5 runs (16 atoms, 240 k-points, spin-polarised): from 1.7 min (4 steps) to 5.4 min (6 steps) on 16 vCPUs (Intel Xeon), summing to 15 min.", "Together these used 8.1 vCPU-hours."]}}